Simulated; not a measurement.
{"material": "amorphous SiO₂/largely crystalline HfO₂ with an oxide layer of 50% Ba and 50% Po", "family": "dipole layers between amorphous silica and largely crystalline hafnia", "design": {"dopant": "Ba", "codopant": "Po", "share": 50}, "added_cations_1e14_per_cm2": {"Ba": 3.63, "Po": 3.63}, "method": "Learned potentials made this structure. NEP89 quenched the two films, and PET-MAD relaxed them, and then, with every mass set to 25 u, melted the middle of the stack at 5000 K, held it at 3200 K for 4.5 ps, cooled it to 1400 K in 9 ps and then to 100 K, and relaxed it. r²SCAN at 500 eV (PAW, Γ point, dipole correction) then relaxed it for up to 12 steps, towards 0.12 eV/Å. Atoms tagged 0 stayed where the potentials put them, and those tagged 2 moved as one body. The undoped stacks' and crystalline oxides' values were calculated beforehand in the DFT code, with the same PAW files. A threshold shift is the vacuum step of a blank, which is the same stack with a layer of HfO₂, less this stack's.", "check_against_measurements": "This method missed its check: for six elements, differences between mean shifts were 0.32 V off, where 0.25 was allowed and predicting no change gives 0.44. That supports a large change's direction, and not its size. The other quantities are unchecked. No measured shift was compared for Ba. No measured shift was compared for Po.", "limits": "There is no silicon channel, gate metal or fixed charge, and the layer was put at the interface by hand. The potentials have no explicit long-range electrostatics. PET-MAD's energies favour large dipoles more than r²SCAN's do, so it probably exaggerates differences between layers. The slab's free faces can set its gap. The melt's height is fixed by an assumed volume for each oxide, which the added thickness mostly repeats.", "note": "This is one small glass. Its step scatters from glass to glass by 0.6 to 1.2 V, depending on the layer, so only the mean of many is a prediction. A state's shares are as the DFT code divides it among the atoms, and another division would give other shares.", "zero_of_the_shifts": "The blank only adds HfO₂ to HfO₂, which should shift nothing, yet its vacuum step lies 0.26 ± 0.05 V from that of the stack with no layer, for an unknown cause. So the zero of these shifts is unsure by about that much, and those from the blank were mostly more negative than the measured ones.", "threshold_shift_of_all_cells_V": {"mean": -1.152, "standard_error": 0.073, "cells": 127, "mean_from_the_stack_with_no_layer": -0.888}, "r2SCAN": {"vacuum_step_hafnia_less_silica_eV": 0.188, "slab_gap_eV": 2.987, "highest_filled_state_shares": {"Si": 0.02, "O": 0.96, "Hf": 0.0, "Po": 0.0, "Ba": 0.02}, "lowest_empty_state_shares": {"Si": 0.01, "O": 0.47, "Hf": 0.05, "Po": 0.41, "Ba": 0.06}, "threshold_shift_V": -1.56, "largest_force_left_eV_per_angstrom": 0.08, "dopants": {"Ba": {"effective_coordination_number": 4.89, "oxygen_bond_angstrom": 2.72, "share_of_its_oxygens_on_Si": 0.62, "share_of_its_oxygens_on_Hf": 0.29}, "Po": {"effective_coordination_number": 3.67, "oxygen_bond_angstrom": 2.074, "share_of_its_oxygens_on_Si": 0.15, "share_of_its_oxygens_on_Hf": 0.62}}, "Si_O_Si_bridges": 46, "oxygens_on_one_Si": 5, "O_O_bonds": 0}, "structure_from_the_learned_potentials": {"cell_angstrom": [10.5, 10.5, 30.0], "elements": "Si Si Si O Si O Si O O O O Si Si Si Si O O Si O Si Si O O Si O Si O O Si O O Si O Si O Si Si O Si Si Si O O O O O O O O Si O O O O Si O O O O O O O O O O O O O O O O O O Hf Hf O O O O O O O O O Hf O O O O O O O O Hf O O O Hf O Hf O O Hf O Hf Hf Hf O O O Hf O O Hf Hf O O Hf O O Hf Hf O O O Hf Hf O O Hf Hf O Hf O O O O Hf Hf O O Hf O O O O O O Po O O O Ba O Po Ba O O Ba O Po Po Ba O", "tags": "10111100011101110101110110100110100001000111000001010100100100000101011121111211211122212221211122121122112222222211222211212111121121211212122111111111111111111111", "positions_angstrom": [[3.08, 6.916, 11.675], [4.583, 10.281, 6.376], [5.709, 5.776, 11.255], [8.598, 2.071, 12.436], [9.744, 1.336, 11.546], [2.16, 2.792, 13.674], [7.96, 3.932, 8.762], [3.571, 0.845, 5.618], [2.392, 4.998, 7.88], [0.713, 2.048, 11.574], [5.869, 6.792, 9.973], [8.478, 5.258, 11.264], [2.43, 1.911, 6.135], [3.046, 9.912, 11.209], [4.929, 2.788, 10.753], [2.907, 0.75, 10.057], [4.439, 0.126, 7.979], [2.27, 1.994, 12.27], [9.932, 1.533, 7.634], [0.428, 6.337, 13.013], [6.953, 1.698, 12.81], [7.128, 5.701, 12.068], [4.771, 2.489, 9.157], [0.226, 9.054, 11.685], [5.428, 4.309, 10.745], [3.667, 1.329, 8.781], [3.048, 6.585, 10.054], [2.744, 3.464, 5.707], [8.448, 7.494, 6.933], [6.984, 0.096, 13.073], [1.474, 9.4, 10.765], [3.612, 7.319, 6.663], [0.182, 7.968, 12.929], [7.721, 10.218, 6.195], [0.664, 5.128, 6.014], [2.115, 6.365, 8.712], [6.062, 6.389, 8.402], [0.307, 5.812, 14.51], [2.249, 4.91, 6.255], [8.604, 1.15, 8.488], [9.87, 1.815, 6.031], [3.514, 2.83, 11.561], [9.673, 8.412, 10.636], [8.542, 6.306, 10.035], [9.361, 3.34, 5.693], [0.924, 1.578, 5.566], [7.606, 2.42, 8.303], [9.434, 7.773, 8.211], [8.337, 8.736, 5.893], [9.803, 7.186, 9.606], [4.711, 6.505, 7.541], [6.101, 1.825, 11.344], [7.852, 10.403, 7.807], [0.133, 1.444, 15.442], [9.651, 4.77, 6.437], [9.295, 4.494, 8.009], [0.654, 6.361, 9.426], [6.132, 10.405, 5.849], [3.072, 6.178, 5.607], [9.799, 5.471, 12.151], [4.128, 8.732, 6.077], [7.008, 7.414, 7.627], [8.808, 6.131, 6.103], [6.715, 4.896, 8.391], [2.352, 7.602, 7.673], [4.077, 10.477, 18.818], [8.712, 0.802, 5.451], [3.023, 8.397, 12.263], [2.51, 1.845, 7.762], [9.067, 0.948, 10.049], [8.309, 3.893, 10.378], [1.881, 6.023, 12.36], [8.699, 1.663, 24.475], [0.604, 6.747, 19.91], [8.379, 0.527, 20.4], [2.538, 6.057, 19.585], [7.185, 0.659, 15.761], [8.668, 3.413, 22.521], [2.766, 0.454, 12.523], [0.484, 9.934, 17.61], [1.014, 8.649, 24.549], [4.581, 8.764, 20.865], [2.019, 1.4, 19.884], [2.736, 9.956, 16.26], [4.823, 5.151, 23.005], [8.702, 8.655, 24.485], [8.666, 10.402, 22.529], [9.949, 8.204, 20.895], [5.943, 3.404, 22.709], [3.453, 1.655, 24.487], [8.672, 6.913, 22.52], [0.302, 4.968, 18.425], [0.698, 6.907, 22.72], [4.119, 2.168, 19.013], [2.57, 3.496, 18.811], [1.731, 3.962, 16.035], [3.454, 8.646, 24.475], [7.412, 6.904, 24.101], [4.506, 6.249, 12.208], [10.079, 5.159, 23.006], [6.403, 8.745, 17.139], [4.227, 5.299, 17.067], [7.407, 3.408, 24.101], [3.42, 6.884, 22.527], [8.077, 7.211, 20.431], [2.32, 8.733, 17.738], [10.079, 8.654, 23.018], [3.413, 10.408, 22.53], [3.414, 3.395, 22.522], [3.452, 5.142, 24.481], [10.079, 1.656, 23.013], [1.012, 1.657, 24.544], [1.009, 5.157, 24.539], [7.41, 10.406, 24.109], [5.863, 9.29, 18.914], [7.859, 5.226, 20.448], [0.691, 3.406, 22.723], [2.164, 10.402, 24.119], [6.263, 8.652, 24.533], [0.692, 10.404, 22.735], [6.651, 3.774, 20.708], [4.262, 6.853, 20.201], [6.258, 5.155, 24.531], [6.193, 7.182, 19.42], [8.699, 5.163, 24.472], [2.345, 5.15, 17.618], [5.665, 6.817, 16.967], [1.964, 8.721, 19.799], [4.504, 1.525, 20.868], [2.162, 6.898, 24.112], [3.0, 10.315, 20.543], [10.017, 1.69, 20.873], [4.822, 1.656, 23.011], [4.901, 1.846, 17.056], [6.26, 1.661, 24.534], [10.385, 2.21, 18.28], [7.181, 0.574, 18.611], [4.83, 8.65, 23.009], [0.686, 3.086, 19.829], [5.938, 10.405, 22.725], [1.473, 7.029, 17.308], [2.163, 3.402, 24.11], [5.944, 6.901, 22.71], [0.154, 5.074, 20.9], [5.8, 3.269, 19.019], [5.198, 7.144, 15.166], [7.232, 1.859, 20.983], [9.303, 3.958, 16.147], [1.321, 1.175, 17.083], [4.545, 9.547, 10.769], [6.294, 2.732, 13.816], [5.025, 5.121, 20.93], [9.035, 9.871, 14.991], [7.392, 5.762, 16.988], [0.273, 3.524, 14.686], [4.393, 4.333, 14.489], [9.306, 7.003, 18.842], [4.156, 7.848, 18.248], [4.827, 9.704, 14.713], [7.415, 9.21, 20.31], [6.922, 2.053, 17.119], [9.421, 5.86, 16.964], [6.818, 9.499, 10.658], [9.976, 10.37, 12.288]]}, "structure_after_r2SCAN": {"cell_angstrom": [10.5, 10.5, 30.0], "elements": "Si Si Si O Si O Si O O O O Si Si Si Si O O Si O Si Si O O Si O Si O O Si O O Si O Si O Si Si O Si Si Si O O O O O O O O Si O O O O Si O O O O O O O O O O O O O O O O O O Hf Hf O O O O O O O O O Hf O O O O O O O O Hf O O O Hf O Hf O O Hf O Hf Hf Hf O O O Hf O O Hf Hf O O Hf O O Hf Hf O O O Hf Hf O O Hf Hf O Hf O O O O Hf Hf O O Hf O O O O O O Po O O O Ba O Po Ba O O Ba O Po Po Ba O", "tags": "10111100011101110101110110100110100001000111000001010100100100000101011121111211211122212221211122121122112222222211222211212111121121211212122111111111111111111111", "positions_angstrom": [[3.094, 6.89, 11.668], [4.583, 10.281, 6.376], [5.727, 5.751, 11.268], [8.551, 1.976, 12.429], [9.708, 1.258, 11.542], [2.05, 2.73, 13.608], [7.96, 3.932, 8.762], [3.571, 0.845, 5.618], [2.392, 4.998, 7.88], [0.671, 1.978, 11.516], [5.874, 6.76, 9.975], [8.493, 5.227, 11.242], [2.43, 1.911, 6.135], [3.015, 9.857, 11.174], [4.913, 2.761, 10.762], [2.9, 0.724, 10.04], [4.439, 0.126, 7.979], [2.225, 1.938, 12.221], [9.932, 1.533, 7.634], [0.456, 6.247, 12.996], [6.901, 1.565, 12.786], [7.158, 5.689, 12.06], [4.771, 2.489, 9.157], [0.216, 8.988, 11.685], [5.439, 4.273, 10.798], [3.667, 1.329, 8.781], [3.053, 6.574, 10.045], [2.744, 3.464, 5.707], [8.448, 7.494, 6.933], [6.962, -0.045, 12.949], [1.45, 9.338, 10.74], [3.612, 7.319, 6.663], [0.189, 7.879, 12.905], [7.721, 10.218, 6.195], [0.664, 5.128, 6.014], [2.115, 6.365, 8.712], [6.062, 6.389, 8.402], [0.304, 5.667, 14.46], [2.249, 4.91, 6.255], [8.604, 1.15, 8.488], [9.87, 1.815, 6.031], [3.483, 2.796, 11.543], [9.637, 8.369, 10.649], [8.543, 6.262, 10.002], [9.361, 3.34, 5.693], [0.924, 1.578, 5.566], [7.606, 2.42, 8.303], [9.434, 7.773, 8.211], [8.337, 8.736, 5.893], [9.794, 7.165, 9.6], [4.711, 6.505, 7.541], [6.059, 1.756, 11.32], [7.852, 10.403, 7.807], [-0.075, 1.298, 15.256], [9.651, 4.77, 6.437], [9.295, 4.494, 8.009], [0.653, 6.357, 9.416], [6.132, 10.405, 5.849], [3.072, 6.178, 5.607], [9.834, 5.405, 12.094], [4.128, 8.732, 6.077], [7.008, 7.414, 7.627], [8.808, 6.131, 6.103], [6.715, 4.896, 8.391], [2.352, 7.602, 7.673], [3.666, 10.252, 18.654], [8.712, 0.802, 5.451], [3.0, 8.364, 12.276], [2.51, 1.845, 7.762], [9.043, 0.896, 10.041], [8.304, 3.859, 10.373], [1.915, 5.965, 12.34], [8.312, 1.456, 24.33], [0.238, 6.582, 19.784], [7.973, 0.284, 20.304], [2.165, 5.829, 19.498], [6.923, 0.335, 15.688], [8.281, 3.207, 22.376], [2.742, 0.405, 12.477], [0.145, 9.735, 17.383], [0.627, 8.442, 24.404], [4.199, 8.568, 20.714], [1.592, 1.155, 19.719], [2.459, 9.67, 16.08], [4.436, 4.944, 22.86], [8.315, 8.449, 24.34], [8.279, 10.196, 22.384], [9.571, 8.014, 20.756], [5.556, 3.198, 22.564], [3.066, 1.449, 24.342], [8.284, 6.707, 22.374], [-0.076, 4.737, 18.265], [0.311, 6.701, 22.574], [3.772, 1.936, 18.845], [2.209, 3.269, 18.71], [1.478, 3.698, 16.002], [3.067, 8.44, 24.33], [7.025, 6.698, 23.956], [4.525, 6.25, 12.194], [9.692, 4.953, 22.861], [6.013, 8.484, 17.046], [3.903, 5.056, 17.026], [7.02, 3.202, 23.956], [3.032, 6.678, 22.382], [7.7, 6.972, 20.3], [2.006, 8.525, 17.59], [9.692, 8.448, 22.873], [3.026, 10.201, 22.385], [3.027, 3.189, 22.376], [3.065, 4.936, 24.336], [9.692, 1.45, 22.868], [0.625, 1.451, 24.398], [0.622, 4.95, 24.394], [7.023, 10.2, 23.964], [5.471, 9.059, 18.815], [7.479, 4.99, 20.281], [0.304, 3.2, 22.578], [1.776, 10.196, 23.973], [5.876, 8.446, 24.388], [0.305, 10.198, 22.59], [6.272, 3.543, 20.574], [3.878, 6.633, 20.105], [5.871, 4.949, 24.385], [5.816, 6.946, 19.302], [8.312, 4.957, 24.327], [2.019, 4.949, 17.552], [5.366, 6.529, 16.933], [1.578, 8.511, 19.658], [4.104, 1.296, 20.698], [1.775, 6.692, 23.967], [2.602, 10.113, 20.409], [9.608, 1.488, 20.696], [4.435, 1.45, 22.866], [4.566, 1.605, 16.867], [5.873, 1.455, 24.389], [10.062, 2.019, 18.073], [6.788, 0.345, 18.502], [4.443, 8.444, 22.863], [0.295, 2.87, 19.685], [5.551, 10.199, 22.579], [1.116, 6.814, 17.233], [1.776, 3.196, 23.965], [5.557, 6.694, 22.565], [-0.225, 4.884, 20.743], [5.451, 3.012, 18.875], [4.975, 6.765, 15.092], [6.834, 1.623, 20.868], [9.032, 3.8, 15.905], [0.999, 0.988, 16.975], [4.468, 9.42, 10.666], [6.228, 2.55, 13.829], [4.658, 4.9, 20.785], [8.903, 9.694, 14.914], [7.072, 5.416, 16.989], [0.095, 3.371, 14.589], [4.226, 4.175, 14.454], [8.944, 6.795, 18.711], [3.791, 7.599, 18.142], [4.629, 9.44, 14.691], [7.017, 8.961, 20.201], [6.573, 1.765, 16.962], [9.072, 5.631, 16.864], [6.759, 9.473, 10.557], [9.974, 10.303, 12.29]]}, "run_times": ["melt and quench of 2 cells with the learned potential PET-MAD, 64 runs (164 atoms): 2,503 to 6,316 s each on 4 vCPUs (AMD EPYC, Intel Xeon).", "r²SCAN relaxation, 127 runs (164 atoms): 469 to 2,619 s each on 16 vCPUs (AMD EPYC, Intel Xeon).", "HSE06 single point, 4 runs (164 atoms): 750 to 1,124 s each on 16 vCPUs (AMD EPYC, Intel Xeon)."]}